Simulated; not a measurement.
{"formula": "Zr5Si2P2", "space_group": "Cmce", "property": "Bader charges", "method": {"name": "r²SCAN, with Bader's analysis of the density", "program": "our DFT code", "known_error": "In our tests on over 100 crystals, our DFT code's and VASP's mean charges of an element differed by 0.01 e in the median, and by about 0.3 e at most, in perchlorates, where our DFT code's match a calculation with all the electrons."}, "notes": ["Sites are numbered by element in the order of the structure's list, and are given only where an element's atoms differ by 0.05 e or more.", "A Bader charge is not an oxidation state: in a salt it's usually smaller, and in an alloy it also counts how the atoms share the space.", "Our own script averages the atoms' charges, and gives any maximum of the density on a bond between two like atoms of a non-metal or metalloid to those atoms.", "Electrons between the atoms, as in an electride, count as an atom's unless the density has a maximum there."], "structure": {"cell": {"a": 13.407, "b": 7.041, "c": 6.987}, "sites": [["Zr", "4a", 0, 0, 0], ["Zr", "16g", 0.1388, 0.1672, 0.3356], ["Si", "8f", 0, 0.125, 0.6245], ["P", "8d", 0.2005, 0, 0]], "relaxed_in": "r²SCAN", "starting_structure": "a calculated one from the Alexandria database"}, "values": {"mean_charges_e": {"Zr": 1.39, "Si": -1.65, "P": -1.83}, "charges_of_unlike_sites_e": {"Zr1": 1.22, "Zr2": 1.43}, "mean_basin_volumes_Å3": {"Zr": 14.9, "Si": 21.5, "P": 23.9}}, "ground_state": {"method": "r²SCAN", "program": "our DFT code", "energy_above_hull_meV_per_atom": 0, "magnetic_order": "none"}, "run_times": {"this_property": ["Our DFT code, r²SCAN single point with Bader charges (18 atoms, 300 k-points): 12 s on 16 vCPUs (AMD EPYC)."]}}